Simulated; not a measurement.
{"formula": "HfTi5", "space_group": "Immm", "property": "optical response and colour of a metal", "method": {"name": "r²SCAN", "program": "dft", "known_error": "In our tests on 21 metals, its reflectance near 633 nm missed the measured one by 4 percentage points in the median, but by 19 to 28 in copper, TiN and AuAl₂, and in an earlier test by 38 in VN."}, "notes": ["The spectrum is that of independent particles, without local fields or spin–orbit coupling. The free electrons' damping isn't calculated, but taken as 0.1 eV. The transitions between bands are smeared by 0.1 eV, and their lifetimes, which would smooth peaks and dips, are left out.", "A reflectance is a flat surface's at normal incidence, and the colour is that of its mirror reflection in daylight. They and ε are means over polarisations. The film is free-standing and has that mean ε, and the sunlight is AM1.5G. The sphere is far smaller than the wavelength, and a value for a range is a mean over photon energy.", "These are the figures of the magnetic order that is given, and can change much with that order. The plasma energy and colour can be far off if the moments are false.", "The lowest plasmon is taken as the first energy at which ε₁ rises through zero with an ε₂ under 2, or under 5 if that zero is sharp. The strongest peak of energy loss can lie far higher. Over 8 eV ε₁ often grazes zero, so the plasmon can be many eV wide, and another zero could have counted. Its energy hasn't been tested against measurement."], "caution": "The crystal's structure or ground state is in some doubt; see the notes after the results.", "structure": {"cell": {"a": 4.677, "b": 5.753, "c": 8.118}, "sites": [["Hf", "2a", 0, 0, 0], ["Ti", "2d", 0.5, 0, 0.5], ["Ti", "8l", 0, 0.2482, 0.3333]], "relaxed_in": "r²SCAN", "starting_structure": "a calculated one from the Alexandria database"}, "values": {"unscreened_plasma_energy_of_free_electrons_eV": 2.42, "least_unscreened_plasma_energy_over_polarisations_eV": 2.28, "polarisation_of_plasmon_and_onset": "along b", "lowest_plasmon_eV": 8.96, "interband_onset_eV": null, "reflectance_percent": {"450 nm": 53, "550 nm": 58, "633 nm": 60, "650 nm": 60}, "permittivity_at_633_nm": {"ε1": 0.58, "ε2": 30}, "interband_ε2": {"0.5 eV": 38, "0.75 eV": 65, "1 eV": 48, "1.25 eV": 30, "1.5 eV": 25, "2 eV": 28, "3 eV": 18, "5 eV": 8.2}, "colour_CIELAB": {"L*": 81, "a*": 0, "b*": 4, "C*": 4}, "sunlight_absorbed_by_an_opaque_piece_percent": 41, "daylight_through_a_10_nm_film_percent": 18, "width_of_hyperbolic_range_eV": 0.0, "absorption_of_a_small_sphere_in_water_um2_per_um3": {"400 to 700 nm": 12, "700 to 1350 nm": 3.9}, "mean_interband_ε2_from_800_to_2500_nm": 44}, "ground_state": {"method": "r²SCAN", "program": "dft", "energy_above_hull_meV_per_atom": 6, "magnetic_order": "antiferromagnetic"}, "notes_on_the_results": {"notes": ["The free electrons' plasma energy is 2.42 eV (2.3 along a, 2.7 along b and 2.3 along c). The plasmon is given for light polarised along b, where the crystal conducts best. That polarisation's ε₁ first rises through zero at 0.46 eV, but with an ε₂ of 42 that is too damped to count as a plasmon. The lowest zero that is sharp, or has little loss, is the plasmon at 8.96 eV.", "Up to 8 eV, the mean ε₂ of the transitions between bands has a local peak of 66 at 0.8 eV. For light polarised along b, the ε₂ of the transitions between bands is already over 1 at 0.3 eV, the lowest energy that is looked at, so no onset is given. A clear window, in which it stays under 1 just above the plasmon, is looked for only where the plasmon lies under 5 eV.", "At 633 nm, by axis, ε is −1.5 + 28i along a, 6.0 + 33i along b and −2.7 + 27i along c.", "The absorption of a small sphere of it in water has no strong, clear peak between 0.5 and 5 eV, but rises to 66 μm² per μm³ by 5 eV. The sphere's plasmon needs ε₁ near −3.5 and a small ε₂.", "From 1.79 eV to 3.06 eV, ε₁ is negative for one polarisation and positive for another, and that is the widest of several such stretches. But to count as hyperbolic it has to be larger in size than ε₂ in both, and no such range is 0.05 eV wide. Within that stretch it comes nearest at 2.32 eV, where ε is −4.6 + 23i along a, 3.5 + 23i along b and −4.6 + 21i along c.", "The remaining notes are on the crystal's structure and ground state.", "Only some starts reach its moments, and DFT often gives such a metal moments that the real one lacks, so this one's may not be real."]}, "run_times": {"this_property": ["r²SCAN single point with independent-particle optics (6 atoms, 864 k-points, 432-point k-mesh for the optics, 107 bands, k·p interpolation between the k-points, spin-polarised): 56 s on 16 vCPUs (AMD EPYC)."]}}